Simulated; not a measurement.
{"formula": "LaAgSe2", "space_group": "P2_1/c", "property": "orbital make-up of the electronic states", "method": {"name": "r²SCAN+rVV10, with Löwdin's projections of the states", "program": "our DFT code", "known_error": "In our tests on 61 crystals, our DFT code and VASP agreed within 0.05 eV on a centre and 1 point on a share nine times in ten, but another choice of orbitals often changes a share by 10 to 60% of itself, and typically moves a centre by 0.1 eV, or by 0.3 for an early metal's d and 0.7 for a metal's p."}, "notes": ["Our DFT code projects the states on free atoms' orbitals, made orthogonal by Löwdin's method, and our own script averages over energy, so counts and shares are approximate.", "A shell's centre is the mean energy of the middle 80% of its filled states, over all its element's atoms, and its marks are the means around their 10% and 90% points. Its count includes its share of the bonds, so a formally empty shell has one too.", "Energies are from the valence-band top, and states are counted down to −12 eV, or −17 for La 5d and Se 4p. A shell may have gaps between its marks, so its centre is a mean and needn't be a level. Weight in a distant band can pull a mark far out, and the centre too.", "The shares of the highest filled and the lowest empty state are means over any states that are degenerate with them. Those within 0.3 eV can differ, since a flatter band nearby can outweigh that state.", "The d shell of La is wide enough to take in part of the neighbours' states, so its weight in the filled states can be too high.", "The f shell of La is empty in the free atom, so its count is mixed in from other states, and its weight in the filled states depends much on the projection.", "r²SCAN puts the empty f levels of La too low, so their share of the lowest empty states can be too high.", "These states are calculated without spin–orbit coupling, which would split Se 4p.", "The remaining notes are on the crystal's structure and ground state.", "r²SCAN+rVV10 puts Cu's and Ag's filled d levels too high, so such a compound's gap is typically 0.6 to 1.1 eV too narrow, and can close."], "caution": "Some of these results are doubtful; see the notes after them.", "structure": {"cell": {"a": 7.015, "b": 7.709, "c": 7.458, "beta": 98.64}, "sites": [["Ag", "4e", 0.0821, 0.1635, 0.0457], ["La", "4e", 0.306, 0.5474, 0.2017], ["Se", "4e", 0.104, 0.6057, 0.794], ["Se", "4e", 0.4343, 0.2312, 0.9945]], "relaxed_in": "r²SCAN+rVV10", "starting_structure": "a calculated one from the Alexandria database"}, "values": {"filled_shells": {"Ag 4d": {"electrons_per_atom": 9.8, "centre_eV": -3.99, "lower_mark_eV": -5.0, "upper_mark_eV": -2.0}, "La 5d": {"electrons_per_atom": 1.8, "centre_eV": null, "lower_mark_eV": null, "upper_mark_eV": -1.1}, "La 4f": {"electrons_per_atom": 0.2, "centre_eV": -1.44, "lower_mark_eV": -3.4, "upper_mark_eV": -0.5}, "Se 4p": {"electrons_per_atom": 4.7, "centre_eV": -2.41, "lower_mark_eV": -4.7, "upper_mark_eV": -0.8}}, "shares_within_0.3_eV_of_the_valence_band_top_percent": {"Se 4p": 76, "Ag 4d": 12, "La 5d": 6, "La 4f": 4, "the rest": 3}, "shares_within_0.3_eV_of_the_conduction_band_bottom_percent": {"La 5d": 41, "Se 4p": 10, "La 4f": 8, "Ag 4d": 2, "the rest": 40}, "shares_of_the_highest_filled_state_percent": {"Se 4p": 79, "Ag 4d": 11, "La 5d": 5, "La 4f": 3, "the rest": 2}, "shares_of_the_lowest_empty_state_percent": {"La 5d": 39, "Se 4p": 7, "La 4f": 4, "Ag 4d": 2, "the rest": 47}}, "ground_state": {"method": "r²SCAN+rVV10", "program": "our DFT code", "energy_above_hull_meV_per_atom": 0, "magnetic_order": "none"}, "notes_on_the_results": {"notes": ["Part of La 5d lies far down, among the s bands, which pull its lower mark down to −10.8 eV, and can pull its centre too, which comes out at −3.25 eV, so neither is given as a value.", "The rest of the states lies in shells that aren't named, such as most elements' outer s, or in no orbital, as between the atoms. At the conduction-band bottom it is so large that the named shells are a poor description. Most metals' empty p shells aren't projected on, so their neighbours' counts and shares take in part of that weight."]}, "run_times": {"this_property": ["Our DFT code, r²SCAN+rVV10 single point with density of states (16 atoms, 4×4×4 k-mesh, 8×8×8 k-mesh for the density of states): 67 s on 16 vCPUs (AMD EPYC)."]}}